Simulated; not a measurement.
{"formula": "La2Ga3", "space_group": "Cmcm", "property": "orbital make-up of the electronic states", "method": {"name": "r²SCAN, with Löwdin's projections of the states", "program": "our DFT code", "known_error": "In our tests on 61 crystals, our DFT code and VASP agreed within 0.05 eV on a centre and 1 point on a share nine times in ten, but another choice of orbitals often changes a share by 10 to 60% of itself, and typically moves a centre by 0.1 eV, or by 0.3 for an early metal's d and 0.7 for a metal's p."}, "notes": ["Our DFT code projects the states on free atoms' orbitals, made orthogonal by Löwdin's method, and our own script averages over energy, so counts and shares are approximate.", "A shell's centre is the mean energy of the middle 80% of its filled states, over all its element's atoms, and its marks are the means around their 10% and 90% points. Its count includes its share of the bonds, so a formally empty shell has one too.", "Energies are from the Fermi level, and states are counted down to −12 eV, or −17 for La 5d, Ga 4s and Ga 4p. A shell may have gaps between its marks, so its centre is a mean and needn't be a level. Weight in a distant band can pull a mark far out, and the centre too.", "Densities of states are of both spins, and are converged to about 5%, except beside narrow peaks and in dips. Those at the Fermi level are averaged over about 0.1 eV, so beside a steep edge they take in its tail.", "The rest of the states lies in shells that aren't named, such as most elements' outer s, or in no orbital, as between the atoms. Most metals' empty p shells aren't projected on, so their neighbours' counts and shares take in part of that weight.", "The d shell of La is wide enough to take in part of the neighbours' states, so its weight in the filled states and at the Fermi level can be too high.", "The f shell of La is empty in the free atom, so its count is mixed in from other states, and its weight in the filled states and at the Fermi level depends much on the projection."], "values": {"filled_shells": {"La 5d": {"electrons_per_atom": 2.0, "centre_eV": -1.49, "lower_mark_eV": -6.0, "upper_mark_eV": -0.2}, "La 4f": {"electrons_per_atom": 0.1, "centre_eV": -1.15, "lower_mark_eV": -4.3, "upper_mark_eV": -0.2}, "Ga 4s": {"electrons_per_atom": 1.0, "centre_eV": -6.26, "lower_mark_eV": -8.2, "upper_mark_eV": -3.1}, "Ga 4p": {"electrons_per_atom": 2.2, "centre_eV": -1.95, "lower_mark_eV": -6.2, "upper_mark_eV": -0.4}}, "states_at_the_fermi_level_per_eV_per_atom": 0.47, "mean_states_per_eV_per_atom_in_ranges_from_the_fermi_level": {"−1.5 to 0 eV": 0.85, "−0.3 to 0 eV": 0.79, "0 to 0.3 eV": 0.39, "0 to 1.5 eV": 0.49}, "shares_at_the_fermi_level_percent": {"La 5d": 61, "Ga 4p": 30, "La 4f": 4, "Ga 4s": 2, "the rest": 4}, "states_at_the_fermi_level_per_eV_per_atom_of_its_element": {"La 5d": 0.71, "La 4f": 0.049, "Ga 4s": 0.013, "Ga 4p": 0.23}}, "structure": {"cell": {"a": 4.522, "b": 26.592, "c": 4.265}, "sites": [["La", "4c", 0, 0.0718, 0.25], ["La", "4c", 0, 0.7983, 0.25], ["Ga", "4c", 0, 0.3833, 0.25], ["Ga", "4c", 0, 0.4767, 0.25], ["Ga", "4c", 0, 0.6699, 0.25]], "relaxed_in": "r²SCAN", "starting_structure": "a calculated one from the Alexandria database"}, "ground_state": {"method": "r²SCAN", "program": "our DFT code", "energy_above_hull_meV_per_atom": 0, "magnetic_order": "none"}, "notes_on_the_results": {"notes": ["Within 1.5 eV of the Fermi level the density of states, per eV and atom and averaged over about 0.1 eV, is highest (1.13) at −0.75 eV. It stays above half of that from −1.18 to −0.03 eV. Within 1.5 eV of the Fermi level it is lowest (0.26) at +1.00 eV."]}, "run_times": {"this_property": ["Our DFT code, r²SCAN single point with density of states (10 atoms, 8×8×8 k-mesh, 3,600-point k-mesh for the density of states): 70 s on 16 vCPUs (AMD EPYC)."]}}